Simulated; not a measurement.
{"series": "Ni(iPr-amd)2* → Ni(CH3CH(CH3)NC(CH2)NCH(CH3)CH3)(iPr-amd)* + H* (iPr-amd is N,N'-diisopropylacetamidinate, C8H17N2), on the clean faces of conductors", "what_changes": "the face", "about": "These values are gathered from the members' own records, and the series may have further members that aren't given here. A pair of members is compared in the methods that have both. The methods disagree on it if two put it in opposite orders, each by more than any stated margin, and it's otherwise too close to tell if one is within that margin. Signs are counted likewise. A percentage is null where the mean size is within the margin. Agreement between methods doesn't show that they're right.", "quantities": [{"quantity": "the reaction's energy, in eV", "methods_and_checks": ["Plane-wave PAW DFT. rev-vdW-DF2 made the structures and vibrations, from starts that learned potentials proposed, and r²SCAN+rVV10, optB88-vdW and RPBE are single points on those structures. optB88-vdW is close kin to rev-vdW-DF2, so their agreement shows little, and RPBE has no dispersion, so it binds large fragments too weakly. A star marks what is adsorbed. Each fragment is alone in its cell on a clean face, where a film that grows is crowded and rough. Energies are electronic, with no zero-point energy unless they say so. Against 9 binding energies of H, O and small molecules on Ru, Rh and Ir, derived from measurements, the mean absolute error was 0.33 eV (29% of the mean size) in rev-vdW-DF2, 0.49 (43%) in r²SCAN+rVV10, 0.33 (29%) in optB88-vdW and 0.29 (25%) in RPBE. In rev-vdW-DF2, all of them were too strong. RPBE's error is mostly that of NH₃ and two alkanes, which it binds too weakly or not at all. In rev-vdW-DF2, 7 differences between them of over 0.2 eV (0.61 on average) were 25% off, and 100% had the right sign. So rev-vdW-DF2 missed our pass mark (0.2 eV and 25%, with differences under 50% off and 85% right in sign). Trends between faces are barely tested. No measured case had a halogen, a precursor or a large ligand, or was on Mo or a compound. In all 26 whole reactions that were checked against tabulated enthalpies (of metal halides, carbonyls and RuO₄), all four methods put the way from the gaseous precursor to the film too far uphill, by a mean 1.6 to 1.9 eV a molecule (47% to 57% of the mean size). Their spread doesn't show this error, and how it's shared among the steps is unknown."], "members": [{"member": "NiSi(111)", "rev-vdW-DF2": -1.17, "r²SCAN+rVV10": -1.45, "optB88-vdW": -1.11, "RPBE": -0.93}, {"member": "NiSi₂(111)", "rev-vdW-DF2": -0.52, "r²SCAN+rVV10": -0.71, "optB88-vdW": -0.47, "RPBE": -0.02}], "agreement": {"margin": 0.05, "all methods but RPBE": {"on_each_member's_sign": {"agree": 2, "disagree": 0}, "on_each_pair's_order": {"agree": 1, "disagree": 0}}, "all methods": {"on_each_member's_sign": {"agree": 1, "disagree": 0, "too_close_to_tell": 1}, "on_each_pair's_order": {"agree": 1, "disagree": 0}}, "r²SCAN+rVV10 against rev-vdW-DF2": {"on_each_member's_sign": {"agree": 2, "disagree": 0}, "on_each_pair's_order": {"agree": 1, "disagree": 0}, "mean_difference": -0.235, "mean_absolute_difference_as_percent_of_the_mean_size": 27.8, "mean_absolute_difference_in_changes_between_members_as_percent_of_their_mean_size": 13.8}, "optB88-vdW against rev-vdW-DF2": {"on_each_member's_sign": {"agree": 2, "disagree": 0}, "on_each_pair's_order": {"agree": 1, "disagree": 0}, "mean_difference": 0.055, "mean_absolute_difference_as_percent_of_the_mean_size": 6.5, "mean_absolute_difference_in_changes_between_members_as_percent_of_their_mean_size": 1.5}, "RPBE against rev-vdW-DF2": {"on_each_member's_sign": {"agree": 1, "disagree": 0, "too_close_to_tell": 1}, "on_each_pair's_order": {"agree": 1, "disagree": 0}, "mean_difference": 0.37, "mean_absolute_difference_as_percent_of_the_mean_size": 43.8, "mean_absolute_difference_in_changes_between_members_as_percent_of_their_mean_size": 40.0}}}, {"quantity": "the barrier, as the rise from the reactants to the highest of them, the top and the products, in eV", "methods_and_checks": ["Plane-wave PAW DFT. rev-vdW-DF2 made the structures and vibrations, from starts that learned potentials proposed, and r²SCAN+rVV10, optB88-vdW and RPBE are single points on those structures. optB88-vdW is close kin to rev-vdW-DF2, so their agreement shows little, and RPBE has no dispersion, so it binds large fragments too weakly. A star marks what is adsorbed. Each fragment is alone in its cell on a clean face, where a film that grows is crowded and rough. Energies are electronic, with no zero-point energy unless they say so. Against 15 barriers of small molecules on Ru, Rh, Ir and NiAl, derived from measurements (three are those of functionals that match molecular beams, one of them RPBE), the mean absolute error was 0.41 eV (46% of the mean size) in rev-vdW-DF2, 0.50 (55%) in r²SCAN+rVV10, 0.35 (39%) in optB88-vdW and 0.16 (18%) in RPBE. On average rev-vdW-DF2 put the 7 from the gas 0.56 eV (77%) too low, the 5 splittings on the surface 0.29 eV (31%) too low and the 3 recombinations 0.28 eV (22%) too high. In rev-vdW-DF2, 29 differences between them of over 0.2 eV (0.87 on average) were 58% off, and 86% had the right sign. So rev-vdW-DF2 missed our pass mark (0.2 eV and 25%, with differences under 50% off and 85% right in sign). RPBE met it. Trends between faces are barely tested. No measured case had a halogen, a precursor or a large ligand, or was on Mo or a silicide. In all 26 whole reactions that were checked against tabulated enthalpies (of metal halides, carbonyls and RuO₄), all four methods put the way from the gaseous precursor to the film too far uphill, by a mean 1.6 to 1.9 eV a molecule (47% to 57% of the mean size). Their spread doesn't show this error, and how it's shared among the steps is unknown."], "members": [{"member": "NiSi(111)", "rev-vdW-DF2": 1.15, "r²SCAN+rVV10": 1.2, "optB88-vdW": 1.21, "RPBE": 1.39}, {"member": "NiSi₂(111)", "rev-vdW-DF2": 1.93, "r²SCAN+rVV10": 1.86, "optB88-vdW": 1.93, "RPBE": 2.11}], "agreement": {"margin": 0.05, "all methods but RPBE": {"on_each_member's_sign": {"agree": 2, "disagree": 0}, "on_each_pair's_order": {"agree": 1, "disagree": 0}}, "all methods": {"on_each_member's_sign": {"agree": 2, "disagree": 0}, "on_each_pair's_order": {"agree": 1, "disagree": 0}}, "r²SCAN+rVV10 against rev-vdW-DF2": {"on_each_member's_sign": {"agree": 2, "disagree": 0}, "on_each_pair's_order": {"agree": 1, "disagree": 0}, "mean_difference": -0.01, "mean_absolute_difference_as_percent_of_the_mean_size": 3.9, "mean_absolute_difference_in_changes_between_members_as_percent_of_their_mean_size": 15.4}, "optB88-vdW against rev-vdW-DF2": {"on_each_member's_sign": {"agree": 2, "disagree": 0}, "on_each_pair's_order": {"agree": 1, "disagree": 0}, "mean_difference": 0.03, "mean_absolute_difference_as_percent_of_the_mean_size": 1.9, "mean_absolute_difference_in_changes_between_members_as_percent_of_their_mean_size": 7.7}, "RPBE against rev-vdW-DF2": {"on_each_member's_sign": {"agree": 2, "disagree": 0}, "on_each_pair's_order": {"agree": 1, "disagree": 0}, "mean_difference": 0.21, "mean_absolute_difference_as_percent_of_the_mean_size": 13.6, "mean_absolute_difference_in_changes_between_members_as_percent_of_their_mean_size": 7.7}}}]}